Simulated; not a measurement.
{"formula": "Bi4Te3S3", "space_group": "R3m", "property": "relaxed structure and formation energy", "method": {"name": "r²SCAN+rVV10", "program": "dft", "known_error": "On layered crystals in our tests, it missed measured formation enthalpies by 0.08 eV per atom and volumes by 1.9% on average. Its competing phases and elements may have used any of our builds. Put on one zero, their energies agreed within 0.13 meV per atom in nine of ten, but about one magnetic run in fifty ended in another state."}, "notes": ["The hull is built from a list of measured and predicted phases of these elements, in the same method. Most of those were relaxed by a learned potential and then loosely by DFT, which in a few left the potential's cell as it was.", "Without spin–orbit coupling, which lowers free atoms of Tl, Pb, Bi and Po, the cohesive energy is too high.", "A label such as Bi1 counts that element's sites, in the structure's order.", "The formation energy is relative to rhombohedral Bi, trigonal Te and orthorhombic S₈.", "Our list of phases has no other structure of this formula, so none was compared.", "The relaxed crystal is itself among the listed phases, one from the Materials Project.", "Without spin–orbit coupling, the gap in r²SCAN+rVV10 of a compound of Pb, Bi or Po can be far wider than the real one, as it is in PbTe and Bi₂Te₃.", "With spin–orbit coupling a gap in r²SCAN+rVV10 is usually too narrow, so it needn't be nearer the real one than the gap without."], "caution": "Some of these results are doubtful; see the notes after them.", "structure": {"cell": {"a": 4.197, "c": 59.633}, "sites": [["Bi", "3a", 0, 0, 0], ["Bi", "3a", 0, 0, 0.1013], ["Bi", "3a", 0, 0, 0.4937], ["Bi", "3a", 0, 0, 0.6072], ["Te", "3a", 0, 0, 0.1907], ["Te", "3a", 0, 0, 0.4046], ["Te", "3a", 0, 0, 0.9103], ["S", "3a", 0, 0, 0.3038], ["S", "3a", 0, 0, 0.689], ["S", "3a", 0, 0, 0.7979]], "relaxed_in": "r²SCAN+rVV10", "before_relaxation": {"source": "a calculated one from the Materials Project", "space_group": "R3m", "cell": {"a": 4.231, "c": 60.36}, "sites": [["Bi", "3a", 0, 0, 0], ["Bi", "3a", 0, 0, 0.1047], ["Bi", "3a", 0, 0, 0.4969], ["Bi", "3a", 0, 0, 0.6076], ["Te", "3a", 0, 0, 0.1938], ["Te", "3a", 0, 0, 0.4081], ["Te", "3a", 0, 0, 0.9108], ["S", "3a", 0, 0, 0.3038], ["S", "3a", 0, 0, 0.6889], ["S", "3a", 0, 0, 0.8014]]}}, "values": {"formation_energy_eV_per_atom": -0.353, "energy_above_hull_meV_per_atom": 14, "cohesive_energy_eV_per_atom": 3.05, "band_gap_eV": 0.54, "gap_is_direct": true, "least_direct_gap_eV": 0.54, "density_g_per_cm3": 7.2, "volume_Å3_per_atom": 30.32, "magnetic_order": "none", "formation_energy_with_spin_orbit_eV_per_atom": -0.256, "band_gap_with_spin_orbit_eV": 0.0, "states_at_fermi_level_with_spin_orbit_per_eV_per_atom": null, "dimensions_of_bonding": 2, "is_polar": true, "nearest_neighbours_Å": {"Bi–S": 2.77, "Bi–Te": 3.01}, "neighbours": {"Bi1": "6 S (3 at 2.77 and 3 at 3.00 Å) [BiS₆ octahedron, angles 86 to 99°]", "Bi2 and Bi4": "3 Te at 3.01 to 3.02 Å and 3 S at 3.01 Å", "Bi3": "3 S at 2.98 Å and 3 Te at 3.02 Å", "Te1, Te2 and Te3": "3 Bi at 3.01 to 3.02 Å", "S1 and S3": "6 Bi at 2.98 to 3.01 Å", "S2": "3 Bi at 2.77 Å"}, "lowest_mixture_of_other_formulas": [{"formula": "Bi2Te2S", "space_group": "R-3m", "share_of_atoms": 0.75, "formation_energy_eV_per_atom": -0.339, "structure_is_from": "the Materials Project"}, {"formula": "Bi2S3", "space_group": "Pnma", "share_of_atoms": 0.25, "formation_energy_eV_per_atom": -0.454, "structure_is_from": "the Materials Project"}], "energy_above_that_mixture_meV_per_atom": 14}, "measured": ["Measured on Bi2Te1.5S1.5 (alloy, R-3m): band gap 0.2 eV (ARPES at 10-80 K)."], "notes_on_the_results": {"notes": ["DFT reaches this structure both by itself and after a learned potential has taken the relaxation's first steps. No distortion of lower symmetry was looked for, except any that an order of spins or orbitals brings, so the crystal may be unstable against one.", "The values with spin–orbit coupling rest on a further run, with no atom moved. All the others leave it out. In our tests on four compounds of Pb, formation energies lay 0.12 eV per atom below measured enthalpies on average without the coupling, and 0.03 below with it. Its states at the Fermi level have no value with spin–orbit coupling, since the mesh of k-points doesn't resolve so few.", "With a gap as narrow as this crystal's, r²SCAN+rVV10 can put the wrong valley lowest, as it does in Ge.", "Through its 6 S, Bi1 shares edges with 9 Bi, and corners with 3 Bi (Bi–S–Bi 180°). Through their 3 Te and 3 S, Bi2 to Bi4 each share edges with 9 Bi, and corners with 3 Bi (Bi–S–Bi 179 to 180°).", "The strongest bonds, judged by their lengths, form layers, and the shortest contact between those is Te–S at 3.79 Å.", "No moments survive from a start with parallel spins.", "The band gap is direct, at Γ.", "With spin–orbit coupling any gap is at most 0.05 eV."]}, "run_times": {"relaxation_and_ground_state": ["r²SCAN+rVV10 single point (10 atoms, 49 k-points, spin-polarised): 3 s on one H100 GPU.", "r²SCAN+rVV10 single point, 2 runs (10 atoms, 49 k-points): 12 s and 27 s (spin-polarised) on 4 vCPUs (Intel Xeon).", "r²SCAN+rVV10 relaxation, 4 runs (10 atoms): from 13 s (169 k-points, 2 steps) to 40 s (64 k-points, 6 steps) on 4 vCPUs, summing to 98 s.", "r²SCAN+rVV10 single point with band energies, 3 runs (10 atoms, 100 k-points): from 7 s (bands at 7 k-points) to 29 s (bands at 19 k-points) on 4 vCPUs, summing to 60 s.", "r²SCAN+rVV10+SOC single point with band energies (10 atoms, 49 k-points, bands at 10 k-points): 42 s on 4 vCPUs (Intel Xeon 6975P-C).", "r²SCAN+rVV10+SOC single point with density of states (10 atoms, 100 k-points, 800-point k-mesh for the density of states): 2.2 min on 16 vCPUs (Intel Xeon).", "Together these used 52 vCPU-minutes and 3 s of an H100."]}}